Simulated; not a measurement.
{"formula": "BiCoFeO5", "space_group": "Pbam", "property": "electric field gradients and quadrupole couplings", "method": {"name": "r²SCAN+U (U = 2.3 eV on Co and 2.5 eV on Fe)", "program": "dft", "known_error": "In our tests on 74 crystals, none a known magnet or with a U, 83 quadrupole couplings lay typically 10% from the measured ones, but small ones can be far off, and in four salts with nearly degenerate d orbitals Fe's Mössbauer splittings were mostly 1.6 to 3 times too large."}, "notes": ["The gradients are for atoms at rest. Vzz is the tensor's principal value of largest size. A coupling is the size of eQVzz/h, for the isotope's tabulated quadrupole moment Q (Stone, IAEA, INDC(NDS)-0833, 2021, and for Bi arXiv:2503.19488). A site's number counts its element's sites in the structure's order. The gradients are calculated with harder PAW data than usual, which can change the gradients at elements other than Bi by about a tenth.", "Spin–orbit coupling is left out, which can move the gradients at and beside Bi. In our tests it moved some heavy elements' by next to nothing, and Bi's in Bi₂Se₃ by over half.", "The gradients are those of the magnetic state, whose order, uneven filling of the orbitals or slight distortion can give a site a gradient or an asymmetry that the structure's symmetry forbids. Where it makes a site's atoms differ, the largest is given. An NQR line leaves out the hyperfine field of that order, which would split it.", "The remaining notes are on the crystal's structure and ground state.", "r²SCAN+U can choose the wrong magnetic order, or give one to a crystal that really has none."], "caution": "Some of these results are doubtful; see the notes after them.", "structure": {"cell": {"a": 7.372, "b": 8.444, "c": 5.729}, "sites": [["Bi", "4g", 0.151, 0.3335, 0], ["Co", "4e", 0, 0, 0.2508], ["Fe", "4h", 0.1207, 0.6483, 0.5], ["O", "4f", 0, 0.5, 0.2758], ["O", "4g", 0.1552, 0.0627, 0], ["O", "4h", 0.1433, 0.0756, 0.5], ["O", "8i", 0.1156, 0.8016, 0.2461]], "relaxed_in": "r²SCAN+U (U = 2.3 eV on Co and 2.5 eV on Fe)", "starting_structure": "a guess, made by putting other elements into another crystal's structure, and relaxing or resizing it with learned potentials"}, "values": {"sites": {"Bi": {"Vzz_1e21_V_per_m2": -12.4, "asymmetry": 0.17, "Vzz_axis": "at 43° to its shortest bond (to O)", "isotope": "209Bi", "quadrupole_coupling_size_MHz": 126, "highest_NQR_line_MHz": 21.0}, "Co": {"Vzz_1e21_V_per_m2": -0.69, "asymmetry": 0.39, "isotope": "59Co", "quadrupole_coupling_size_MHz": 6.97, "highest_NQR_line_MHz": 1.47}, "Fe": {"Vzz_1e21_V_per_m2": -2.15, "asymmetry": 0.92}, "O1": {"Vzz_1e21_V_per_m2": -4.23, "asymmetry": 0.29, "isotope": "17O", "quadrupole_coupling_size_MHz": 2.62, "highest_NQR_line_MHz": 0.773}, "O2": {"Vzz_1e21_V_per_m2": 3.41, "asymmetry": 0.97, "isotope": "17O", "quadrupole_coupling_size_MHz": 2.11, "highest_NQR_line_MHz": 0.561}, "O3": {"Vzz_1e21_V_per_m2": -8.6, "asymmetry": 0.02, "isotope": "17O", "quadrupole_coupling_size_MHz": 5.33, "highest_NQR_line_MHz": 1.6}, "O4": {"Vzz_1e21_V_per_m2": -6.13, "asymmetry": 0.2, "isotope": "17O", "quadrupole_coupling_size_MHz": 3.79, "highest_NQR_line_MHz": 1.13}}}, "ground_state": {"method": "r²SCAN+U", "program": "dft", "energy_above_hull_meV_per_atom": 29, "magnetic_order": "antiferromagnetic"}, "notes_on_the_results": {"notes": ["By Löwdin's projections, Bi's p orbital along the axis of Vzz holds 0.54 electrons, and the two across it 0.53 each on average. These counts move charge from anions to cations, so they compare only between sites with like neighbours, and to about 0.03 electron. In our tests an imbalance of under 0.2 electron followed the gradient poorly.", "At Co, Fe, O1, O2, O3 and O4, a coarser mesh of k-points may change the gradient by up to a quarter, or by 0.04 × 10²¹ V/m² where it is small.", "Where the asymmetry is near 1, Vzz's sign and axis say little.", "The remaining notes are on the crystal's structure and ground state.", "The electrons with a U may settle in several states, and this is the lowest that a search found in this cell.", "The crystal comes out as a metal with its U, which suits insulators: a U favours moments, and an order of charges or orbitals that would open a gap can be missed."]}, "run_times": {"this_property": ["r²SCAN+U single point with electric field gradients (64 atoms, 144 k-points, spin-polarised, 800 eV cutoff): 11 min on 32 vCPUs (Intel Xeon).", "r²SCAN+U single point with electric field gradients (64 atoms, 72 k-points, spin-polarised, 800 eV cutoff): 13 min on 16 vCPUs (AMD EPYC).", "r²SCAN+U single point (64 atoms, 120 k-points, spin-polarised): 6.3 min on 16 vCPUs (AMD EPYC).", "Together these used 11 vCPU-hours."]}}